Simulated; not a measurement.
{"formula": "Ba2MgPt2In3", "space_group": "Cm", "property": "optical response and colour of a metal", "method": {"name": "r²SCAN", "program": "dft", "known_error": "In our tests on 21 metals, its reflectance near 633 nm missed the measured one by 4 percentage points in the median, but by 19 to 28 in copper, TiN and AuAl₂, and in an earlier test by 38 in VN."}, "notes": ["The spectrum is that of independent particles, without local fields or spin–orbit coupling. The free electrons' damping isn't calculated, but taken as 0.1 eV. The transitions between bands are smeared by 0.1 eV, and their lifetimes, which would smooth peaks and dips, are left out.", "A reflectance is a flat surface's at normal incidence, and the colour is that of its mirror reflection in daylight. They and ε are means over polarisations. The film is free-standing and has that mean ε, and the sunlight is AM1.5G. The sphere is far smaller than the wavelength, and a value for a range is a mean over photon energy. The dip is the lowest clear local minimum from 390 to 750 nm, and its place is only rough.", "The lowest plasmon is taken as the first energy at which ε₁ rises through zero with an ε₂ under 2, or under 5 if that zero is sharp. The strongest peak of energy loss can lie far higher. Over 8 eV ε₁ often grazes zero, so the plasmon can be many eV wide, and another zero could have counted. Its energy hasn't been tested against measurement."], "structure": {"cell": {"a": 11.614, "b": 4.545, "c": 8.115, "beta": 90.09}, "sites": [["Ba", "2a", 0, 0, 0], ["Ba", "2a", 0.0995, 0, 0.4976], ["Mg", "2a", 0.3696, 0, 0.6895], ["Pt", "2a", 0.2747, 0, -0.0005], ["Pt", "2a", 0.8278, 0, 0.5023], ["In", "2a", 0.3849, 0, 0.3103], ["In", "2a", 0.7143, 0, 0.8044], ["In", "2a", 0.7175, 0, 0.1909]], "relaxed_in": "r²SCAN", "starting_structure": "a calculated one from the Open Quantum Materials Database"}, "values": {"unscreened_plasma_energy_of_free_electrons_eV": 3.2, "least_unscreened_plasma_energy_over_polarisations_eV": 2.7, "polarisation_of_plasmon_and_onset": "in the direction in which the crystal conducts best", "lowest_plasmon_eV": 10.69, "interband_onset_eV": null, "reflectance_percent": {"450 nm": 49, "550 nm": 47, "633 nm": 50, "650 nm": 51}, "permittivity_at_633_nm": {"ε1": -1.3, "ε2": 14}, "dip_in_reflectance": {"wavelength_nm": 520, "reflectance_percent": 47}, "interband_ε2": {"0.5 eV": 62, "0.75 eV": 40, "1 eV": 30, "1.25 eV": 22, "1.5 eV": 19, "2 eV": 14, "3 eV": 12, "5 eV": 4.3}, "plasmonic_quality_−ε1/ε2_at_633_nm": 0.09, "colour_CIELAB": {"L*": 75, "a*": 2, "b*": -1, "C*": 2}, "sunlight_absorbed_by_an_opaque_piece_percent": 44, "daylight_through_a_10_nm_film_percent": 32, "width_of_hyperbolic_range_eV": 0.0, "absorption_of_a_small_sphere_in_water_um2_per_um3": {"400 to 700 nm": 19, "700 to 1350 nm": 6.8}, "mean_interband_ε2_from_800_to_2500_nm": 32}, "ground_state": {"method": "r²SCAN", "program": "dft", "energy_above_hull_meV_per_atom": 19, "magnetic_order": "none"}, "notes_on_the_results": {"notes": ["The free electrons' plasma energy is 3.20 eV (3.7 along b, 3.1 at 23° from c and 2.7 at 23° from a). The plasmon is given for light polarised in the direction in which the crystal conducts best. That polarisation's ε₁ first rises through zero at 1.09 eV, but with an ε₂ of 25 that is too damped to count as a plasmon. The lowest zero that is sharp, or has little loss, is the plasmon at 10.69 eV.", "For light polarised in the direction in which the crystal conducts best, the ε₂ of the transitions between bands is already over 1 at 0.3 eV, the lowest energy that is looked at, so no onset is given. A clear window, in which it stays under 1 just above the plasmon, is looked for only where the plasmon lies under 5 eV.", "At 633 nm, by axis, ε is −4.9 + 14i along b, −0.18 + 12i at 18° from c and 1.3 + 17i at 18° from a. Depending on the polarisation, the reflectance runs from 46 to 56%, a contrast of 10 points.", "The absorption of a small sphere of it in water has no strong, clear peak between 0.5 and 5 eV, but rises to 98 μm² per μm³ by 5 eV. The sphere's plasmon needs ε₁ near −3.5 and a small ε₂.", "From 1.50 eV to 2.76 eV, ε₁ is negative for one polarisation and positive for another, and that is the widest of several such stretches. But to count as hyperbolic it has to be larger in size than ε₂ in both, and no such range is 0.05 eV wide. Within that stretch it comes nearest at 2.52 eV, where ε is −2.4 + 14i along b and 2.8 + 15i along c."]}, "run_times": {"this_property": ["r²SCAN single point with independent-particle optics (8 atoms, 288 k-points, 144-point k-mesh for the optics, 133 bands, k·p interpolation between the k-points): 2.3 min on 4 vCPUs (AMD EPYC)."]}}